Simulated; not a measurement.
{"formula": "CdGa4Sb4Se", "space_group": "R3m", "property": "point defect", "of": {"defect": "In on Cd's site"}, "method": {"name": "HSE06 supercell at one k-point, with the atoms held where r²SCAN+rVV10 left them after a search in PBEsol, and corrected for its size", "program": "VASP 6.6.1, with our DFT code for the band gap and the permittivities, and pydefect 0.10.1 for the correction"}, "notes": ["Charges from +1 to −1 were calculated, in a supercell of 70 atoms whose images lie 11.4 Å apart. There, at one mean-value k-point, away from Γ, VASP relaxed eleven defect structures with PBEsol, and then, with r²SCAN+rVV10, the best at each charge that the defect held. A relaxation stops, often at its first step in the second functional, once it is predicted to gain under 4 meV more in the first or 8 meV in the second, and that gain is counted. One that runs out of steps may have up to 50 meV left. The size correction (after Kumagai and Oba) uses a static permittivity of 13.3, from our DFT code's perturbation theory with r²SCAN. That functional gives this crystal a direct gap of only 0.47 eV, so the permittivity is a rough one, from a coarse k-mesh that avoids the points of high symmetry.", "Only the nearest neighbours are listed, so longer bonds may be left out.", "A shallow level's depth isn't the hybrid's own, since the model takes its mass and permittivity from the study in r²SCAN.", "The remaining notes are on the crystal's structure and ground state.", "The ground state's two gaps alone don't show whether spin–orbit coupling has inverted the bands.", "With spin–orbit coupling a gap in r²SCAN+rVV10 is usually too narrow, unless the bands are inverted, so it needn't be nearer the real one than the gap without."], "caution": "Some of these results are doubtful; see the notes after them.", "structure": {"cell": {"a": 4.312, "c": 53.007}, "sites": [["Cd", "3a", 0, 0, 0], ["Ga", "3a", 0, 0, 0.1981], ["Ga", "3a", 0, 0, 0.3986], ["Ga", "3a", 0, 0, 0.5979], ["Ga", "3a", 0, 0, 0.7982], ["Sb", "3a", 0, 0, 0.1481], ["Sb", "3a", 0, 0, 0.5479], ["Sb", "3a", 0, 0, 0.7481], ["Sb", "3a", 0, 0, 0.9478], ["Se", "3a", 0, 0, 0.3526]], "relaxed_in": "r²SCAN+rVV10", "starting_structure": "a calculated one, made by putting other elements into a structure from the Materials Project or the Crystallography Open Database and relaxing it with the learned potential PET-OMat"}, "values": {"host_band_gap_eV": 0.8, "stable_charges": [1, 0], "transition_levels": [{"charges": "+1/0", "above_valence_band_eV": 0.8, "below_conduction_band_eV": 0.0, "kind": "shallow donor"}]}, "ground_state": {"method": "r²SCAN+rVV10", "program": "our DFT code", "energy_above_hull_meV_per_atom": 7, "magnetic_order": "none"}, "notes_on_the_results": {"notes": ["VASP then ran HSE06 on three of the defect's structures and on the perfect cell, with the atoms held. Those are the states that were stable in r²SCAN or might become so, and the hybrid hasn't tested any other charge. The valence-band top is the perfect cell's highest level, moved by r²SCAN's step from its k-point to the true top, and the gap of 0.8 eV is HSE06's by our DFT code. These values leave out spin–orbit coupling, which narrows the ground state's gap by 0.21 eV.", "As the Fermi level rises through the gap, the defect's charge goes from +1 to 0. (+1/0) is shallow: no deeper state of its electron was found, and a hydrogen-like model with a calculated band mass of 0.076 free-electron masses binds it by under 0.01 eV. No negative state was found to be stable in the gap (though the crossing (+1/−1) lies only 0.32 eV inside the conduction band).", "Counting from the valence-band top, the study from r²SCAN+rVV10's energies, in the same gap, has (+1/0) shallow, under 0.01 eV from the conduction-band bottom by a hydrogen-like model.", "At a charge of +1, it has 3 Se at 2.67 Å and 1 Sb at 2.80 Å, where Cd had 3 Se at 2.69 Å and 1 Sb at 2.77 Å.", "In HSE06 some of the charge is in a band at a charge of 0, so that state is left out.", "At a charge of −1 the extra electrons spread widely from each of the search's usual starting structures that settled in PBEsol, whose conduction band lies too low. So four distorted starting structures were relaxed again at a k-point where that band lies 0.45 eV higher. The lowest structure that kept those electrons localised was relaxed in r²SCAN+rVV10 at the usual k-point, and kept them there too.", "These further numbers aren't settled. A state at a charge of 0 isn't counted, since some of the charge is in a band. If it is counted, then by HSE06's own states, at +1, 0 and −1, (+1/0) lies 0.36 eV inside the conduction band. The energy of so spread an electron depends on the cell. At its one k-point, the perfect crystal's lowest empty level lies 0.62 eV above the conduction-band bottom, and the electron gains up to 0.07 eV by exchange with itself.", "The remaining notes are on the crystal's structure and ground state.", "In r²SCAN+rVV10, a gap as narrow as this crystal's is often half the real one, or less."], "on_the_method": {"known_error": "Twenty donors' levels were 0.13 eV from measured ones on average, but the eight deeper than 0.1 eV were 0.3 off and the worst 1.2."}}, "run_times": {"this_property": ["Our DFT code, r²SCAN single point, 2 runs (10 atoms): 5 s (49 k-points) and 10 s (169 k-points) on 4 vCPUs (AMD EPYC 9R45).", "Our DFT code, r²SCAN single point with band energies, 2 runs (10 atoms, 100 k-points): 11 s (bands at 20 k-points) and 19 s (bands at 55 k-points) on 4 vCPUs.", "Our DFT code, HSE06 single point with band energies (10 atoms, 64 k-points, bands at 3 k-points): 2.7 min on 16 vCPUs (AMD EPYC).", "Our DFT code, r²SCAN single point with band energies (10 atoms, 100 k-points, bands at 4 k-points): 11 s on 4 vCPUs (AMD EPYC).", "Our DFT code, r²SCAN DFPT permittivity and Born charges with their ground state (10 atoms, 25 k-points): 5.5 min on 4 vCPUs (AMD EPYC).", "Our DFT code, r²SCAN DFPT Γ-point phonons with their ground state (10 atoms, 25 k-points): 6.0 min on 16 vCPUs (AMD EPYC).", "pydefect, finite-size charge corrections, 13 runs: 2 to 4 s each on 4 vCPUs, summing to 39 s.", "Its runs, timed or not, include those on the perfect crystal, and the semilocal search for the defect's structures."]}}